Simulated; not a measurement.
{"formula": "Tl2GaVCl6", "space_group": "P-1", "property": "effective masses", "method": {"name": "r²SCAN+U+rVV10 without spin–orbit coupling or phonons, as the bare bands' conductivity masses, averaged over each edge's carriers at 300 K", "program": "The DFT code and BoltzTraP2 26.3.1"}, "notes": ["A carrier's mass is the harmonic mean over directions.", "The distance to the next band is the least at one k-point, among the states within 0.1 eV of the edge.", "The moments are held in their order, which a real crystal may have lost at 300 K. Another order, even of nearly the same energy, can halve or double a heavy mass.", "Values are capped at 50 mₑ. A heavier mass is only rough, and the interpolation's noise can make it far too light.", "These masses can depend strongly on the U, and with the same U two codes differed by a quarter in one of our tests. Real carriers in such a crystal may hop as small polarons, which are left out.", "The remaining notes are on the crystal's structure and ground state.", "The crystal's structure is within 0.1 Å of space group R-3.", "In our tests on five chlorides and bromides, the gap in r²SCAN with a U was up to 1.5 eV too narrow.", "r²SCAN+U+rVV10 can choose the wrong magnetic order, or give one to a crystal that really has none.", "With a U, an order of the d orbitals can distort a crystal far more than it really does."], "caution": "Some of these results are doubtful; see the notes after them.", "structure": {"cell": {"a": 6.926, "b": 6.973, "c": 6.982, "alpha": 65.05, "beta": 65.43, "gamma": 65.09}, "sites": [["Tl", "2i", 0.249, 0.2499, 0.2524], ["Ga", "1a", 0, 0, 0], ["V", "1h", 0.5, 0.5, 0.5], ["Cl", "2i", 0.1972, 0.3453, 0.6993], ["Cl", "2i", 0.2924, 0.8025, 0.6539], ["Cl", "2i", 0.3499, 0.7048, 0.1944]], "relaxed_in": "r²SCAN+U+rVV10 (U = 1 eV on V)", "starting_structure": "a calculated one from the Alexandria database"}, "values": {"electron_mass_mₑ": 5.3, "electron_masses_by_direction_mₑ": {"at 7° from a": 2.4, "at 19° from the normal to the ac plane": 7.0, "normal to the ab plane": "over 50"}, "electron_density_of_states_mass_mₑ": 4.8, "effective_density_of_conduction_states_at_300_K_per_cm3": 2.7e+20, "distance_to_the_next_conduction_band_of_its_spin_eV": 1.15, "hole_mass_mₑ": 2.1, "hole_masses_by_direction_mₑ": {"at 7° from the normal to the bc plane": 1.9, "at 7° from b": 2.0, "at 14° from the normal to the ab plane": 2.6}, "hole_density_of_states_mass_mₑ": 3.4, "effective_density_of_valence_states_at_300_K_per_cm3": 1.6e+20, "distance_to_the_next_valence_band_of_its_spin_eV": 0.04}, "ground_state": {"method": "r²SCAN+U+rVV10", "program": "dft", "energy_above_hull_meV_per_atom": 128, "magnetic_order": "antiferromagnetic"}, "notes_on_the_results": {"notes": ["Electrons: 2.40 mₑ at 7° from a, 6.97 at 19° from the normal to the ac plane and 310 normal to the ab plane, with a harmonic mean of 5.32. Their density-of-states mass, with all bands and valleys, is 4.84 mₑ. At the edge's own wavevector, the next band of its spin lies 1.15 eV higher. Among the states within 0.1 eV of the edge, that vertical distance is no smaller.", "The gap of these bands, 1.13 eV, is well under HSE06's, 2.07, but HSE06 can overstate the gaps of such compounds, so either may be the nearer.", "The magnetic cell is twice as large as the crystal's primitive cell. That folds the bands, so the next band can be the same one, brought from another wavevector.", "The remaining notes are on the crystal's structure and ground state.", "The crystal's relaxation began in space group R-3 with 10 atoms in the primitive cell, and didn't keep that symmetry."], "on_the_method": {"known_error": "We have no test on magnets or on bands as narrow as its electrons', whose masses depend strongly on the functional and the U, and whose real carriers often hop as small polarons."}}, "run_times": {"this_property": ["r²SCAN+U+rVV10 single point with band energies, 7 runs (20 atoms, 72 k-points, spin-polarised): from 15 s (bands at 1 k-point) to 59 s (bands at 320 k-points) on 16 vCPUs, summing to 4.7 min.", "BoltzTraP2, band interpolation and Boltzmann transport (20 atoms, 8 bands, 603 irreducible k-points): 23 s on 4 vCPUs (AMD EPYC).", "Together these used 77 vCPU-minutes."]}}